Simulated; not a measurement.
{"formula": "K2LaHoS4", "space_group": "P2/m", "property": "band gap", "method": {"name": "HSE06, without phonons or spin–orbit coupling", "program": "our DFT code", "known_error": "In our tests on six semiconductors with 4f electrons in the core, HSE06's gap was narrower than the measured one, mostly an edge of absorption, by 0.35 eV on average and by up to 0.6."}, "notes": ["Real 4f levels can lie within the gap, and absorb light below it.", "Coordinates of k are in the reciprocal axes of the conventional cell.", "The remaining notes are on the crystal's structure and ground state.", "Ho is calculated as trivalent, with its 4f electrons held in the core, so their moment and levels are left out. Its PAW file is pslibrary's, regenerated with an added f projector that was set by agreement with VASP."], "values": {"band_gap_eV": 3.29, "gap_type": "indirect, but nearly direct", "valence_top_at": "Γ", "conduction_bottom_at": "zone-boundary point k = (0.5, 0.5, −0.5)", "least_direct_gap_eV": 3.31, "least_direct_gap_at": "Γ"}, "structure": {"cell": {"a": 7.17, "b": 4.131, "c": 7.646, "beta": 108.14}, "sites": [["K", "1a", 0, 0, 0], ["K", "1e", 0.5, 0.5, 0], ["La", "1f", 0, 0.5, 0.5], ["Ho", "1g", 0.5, 0, 0.5], ["S", "2m", 0.2501, 0, 0.7098], ["S", "2n", 0.277, 0.5, 0.2953]], "relaxed_in": "r²SCAN+rVV10", "starting_structure": "a calculated one from the Alexandria database"}, "ground_state": {"method": "r²SCAN+rVV10", "program": "our DFT code", "energy_above_hull_meV_per_atom": 14, "band_gap_eV": 2.72, "magnetic_order_without_4f_moments": "none"}, "run_times": {"this_property": ["Our DFT code, HSE06 single point with band energies (8 atoms, 50 k-points, bands at 7 k-points): 1.7 min on 16 vCPUs (Intel Xeon)."]}}